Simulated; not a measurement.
{"material": "amorphous Al₀.₆Nd₀.₄O₁.₅ on Si", "family": "amorphous insulators on silicon, germanium and other cubic channels", "design": {"channel": "Si", "host": "Al", "guest": "Nd", "share": 0.4, "nitrogen": 0}, "what": "one periodic stack of amorphous Al₀.₆Nd₀.₄O₁.₅ and Si(001), with two interfaces", "formula": "Al29Nd19O88Si88", "method": "A stack is periodic, with two abrupt interfaces on Si(001), and has no native oxide, interlayer, hydrogen or fixed charge. The insulator has just enough extra anions to take the electrons of the faces' cut bonds. The insulator was melted and quenched between the faces by the learned potential PET-MAD, with every mass set to 25 u, under restraints that keep the channel whole, its back bonds free of anions, the anions apart and the film unpolarised. Then r²SCAN relaxed it for up to about eight steps at one k-point, with the channel's inner planes held, and lined up the two sides by the potentials at their atoms. The insulator's edges are medians over 6 cells of the glass alone, which PET-MAD quenched and r²SCAN relaxed. They are from PBE0 with 1/ε∞ of exact exchange, in one snapshot of PET-MAD's zero-point and 300 K vibrations. The channel's edges are HSE06's at r²SCAN's lattice, with the valence edge raised as spin–orbit coupling raises r²SCAN's. The code is our DFT code, but for the channel's lattice and spin–orbit shift and the glass's ε∞, which are VASP's.", "check_against_measurements": {"summary": "This method failed its check, against internal photoemission from one group on 12 channels and photoemission from seven groups on silicon. Between channels, a change in the insulator's conduction edge over the channel's valence edge was 0.68 eV off (root mean square), where 0.5 was allowed and predicting no change gives 0.70. A change of insulator was 0.69 eV off for electrons, against 0.64, and 0.87 for holes, against 0.92. Without silica, both were about twice as far off as predicting no change. Against internal photoemission, the conduction edges of insulators other than silica lay 0.5 eV too low on silicon, on average, and 0.5 eV too high on germanium. Barriers for holes were 0.7 eV too high on average, and Al₂O₃'s and HfO₂'s on silicon 0.9 to 2.3 eV too high. Nine of the alloy channels weren't compared, SiGe among them. The channel's gap, which the barrier for electrons subtracts, is unchecked, as are the density, the permittivity and the bonds.", "properties": {}}, "known_limit": "Where our DFT code holds a lanthanide's 4f shell in the core, it uses pslibrary's PAW files with an added f projector. That projector was set by agreement with VASP, so a repeat in VASP isn't wholly independent.", "caveats": ["The potential feels no long-range field, and it sets where the ions near the interface end up, and so the interface's dipole. Melting eight pairs again in r²SCAN moved their mean barriers by up to 0.7 eV, and the standard errors leave that out.", "A stack has a gap if r²SCAN gives it over 0.3 eV at its one k-point. The others are averaged in, and the mean is unsound if they are the majority.", "The learned potential treated Nd as La. DFT has Nd with its 4f shell in the core, so the edges leave out any 4f levels.", "By our own rule, a cell is partly crystallised if its cations' strongest Bragg peak is over half a perfect crystal's. Glassy ones have 0.15 to 0.4 of it, and some lie between.", "The hybrid's gaps of these glasses can miss those of real films by about 2 eV either way. Silica's is 9.9 eV against a measured 8.9 (Afanas'ev and Stesmans, 2000)."], "why_null": "On silicon, melts by this potential put the conduction edges of Al₂O₃, AlN and ZrO₂ 0.9 to 1.7 eV below those from internal photoemission, so such melts' barriers are left null where the cations are mostly Al or mostly Zr.", "against_photoemission": "This very pair wasn't compared. In the check's Al₂O₃ on Si, the insulator's conduction edge over the channel's valence edge is 1.37 eV below the median of 4 series of measurements (whose values span 0.6 eV), and the barrier for holes is 1.87 eV above the median of 6 series of measurements (whose values span 1.0 eV). This design may miss by another amount.", "this_stack": {"electron_barrier_ev": null, "hole_barrier_ev": null, "r2scan_gap_at_one_k_point_ev": 1.233}, "mean_of_all_stacks": {"electron_barrier_ev": null, "hole_barrier_ev": null, "percent_with_a_gap": 100.0}, "partly_crystallised": false, "strongest_bragg_peak_of_the_cations": 0.185, "mean_atom_of_the_channel_faces": {"bonds_to_insulator_anions": 2.0, "bonds_to_insulator_cations": 0.0, "bonds_along_the_face": 0.0, "share_with_under_four_bonds": 0.0}, "largest_force_left_ev_angstrom": 0.227, "quench_ps": 13.8, "structure_from_learned_potential": {"lattice_angstrom": [[10.88, 0.0, 0.0], [0.0, 10.88, 0.0], [0.0, 0.0, 32.088]], "sites_fractional": [["Si", 0.0305, 0.0111, 0.4236], ["Si", 0.2261, 0.2276, 0.427], ["Si", 0.9775, 0.4902, 0.4178], ["Si", 0.2595, 0.7807, 0.4248], ["Si", 0.4918, 0.9596, 0.4319], ["Si", 0.7843, 0.2612, 0.4276], ["Si", 0.5171, 0.5281, 0.4253], ["Si", 0.7415, 0.7204, 0.4204], ["Si", 0.1281, 0.3732, 0.3824], ["Si", 0.3826, 0.1186, 0.3893], ["Si", 0.1346, 0.8835, 0.3774], ["Si", 0.371, 0.6312, 0.3841], ["Si", 0.6269, 0.3712, 0.3877], ["Si", 0.8807, 0.1195, 0.3831], ["Si", 0.6252, 0.8679, 0.3825], ["Si", 0.8706, 0.6198, 0.3744], ["Si", 0.0002, 0.2498, 0.3395], ["Si", 0.2604, 0.0092, 0.3387], ["Si", 0.0031, 0.7535, 0.3384], ["Si", 0.2519, 0.5011, 0.3405], ["Si", 0.5, 0.2477, 0.3435], ["Si", 0.7494, 0.9986, 0.3407], ["Si", 0.4988, 0.7482, 0.3392], ["Si", 0.7415, 0.4909, 0.3379], ["Si", 0.125, 0.125, 0.2967], ["Si", 0.375, 0.375, 0.2967], ["Si", 0.125, 0.625, 0.2967], ["Si", 0.375, 0.875, 0.2967], ["Si", 0.625, 0.125, 0.2967], ["Si", 0.875, 0.375, 0.2967], ["Si", 0.625, 0.625, 0.2967], ["Si", 0.875, 0.875, 0.2967], ["Si", 0.0, 0.0, 0.2543], ["Si", 0.25, 0.25, 0.2543], ["Si", 0.0, 0.5, 0.2543], ["Si", 0.25, 0.75, 0.2543], ["Si", 0.5, 0.0, 0.2543], ["Si", 0.75, 0.25, 0.2543], ["Si", 0.5, 0.5, 0.2543], ["Si", 0.75, 0.75, 0.2543], ["Si", 0.125, 0.375, 0.2119], ["Si", 0.375, 0.125, 0.2119], ["Si", 0.125, 0.875, 0.2119], ["Si", 0.375, 0.625, 0.2119], ["Si", 0.625, 0.375, 0.2119], ["Si", 0.875, 0.125, 0.2119], ["Si", 0.625, 0.875, 0.2119], ["Si", 0.875, 0.625, 0.2119], ["Si", 0.0, 0.25, 0.1695], ["Si", 0.25, 0.0, 0.1695], ["Si", 0.0, 0.75, 0.1695], ["Si", 0.25, 0.5, 0.1695], ["Si", 0.5, 0.25, 0.1695], ["Si", 0.75, 0.0, 0.1695], ["Si", 0.5, 0.75, 0.1695], ["Si", 0.75, 0.5, 0.1695], ["Si", 0.125, 0.125, 0.1271], ["Si", 0.375, 0.375, 0.1271], ["Si", 0.125, 0.625, 0.1271], ["Si", 0.375, 0.875, 0.1271], ["Si", 0.625, 0.125, 0.1271], ["Si", 0.875, 0.375, 0.1271], ["Si", 0.625, 0.625, 0.1271], ["Si", 0.875, 0.875, 0.1271], ["Si", 0.009, 0.9899, 0.0867], ["Si", 0.2486, 0.2541, 0.086], ["Si", 0.9978, 0.5019, 0.0842], ["Si", 0.2524, 0.7499, 0.0825], ["Si", 0.5004, 0.9991, 0.0831], ["Si", 0.751, 0.2493, 0.0837], ["Si", 0.5029, 0.4983, 0.0833], ["Si", 0.742, 0.7574, 0.0863], ["Si", 0.1262, 0.3775, 0.0423], ["Si", 0.374, 0.1313, 0.0439], ["Si", 0.132, 0.8779, 0.0387], ["Si", 0.3756, 0.622, 0.04], ["Si", 0.6317, 0.3768, 0.0387], ["Si", 0.882, 0.1123, 0.0478], ["Si", 0.6241, 0.8738, 0.0383], ["Si", 0.8686, 0.6369, 0.0464], ["Si", 0.0138, 0.2264, 0.0072], ["Si", 0.2317, 0.0379, 0.9988], ["Si", 0.9821, 0.7646, 0.0021], ["Si", 0.2703, 0.4764, 0.9978], ["Si", 0.4808, 0.2687, 0.0002], ["Si", 0.7857, 0.977, 0.0012], ["Si", 0.5115, 0.729, 0.9955], ["Si", 0.7329, 0.5372, 0.001], ["O", 0.9946, 0.6045, 0.7352], ["O", 0.5162, 0.0094, 0.8029], ["O", 0.99, 0.7489, 0.5274], ["Al", 0.3824, 0.9471, 0.8252], ["Al", 0.8663, 0.7374, 0.5619], ["O", 0.6203, 0.6275, 0.9806], ["O", 0.4783, 0.9852, 0.6079], ["O", 0.4887, 0.7232, 0.6731], ["O", 0.6446, 0.4215, 0.8286], ["O", 0.5163, 0.2148, 0.9538], ["Nd", 0.1208, 0.8259, 0.8302], ["Al", 0.8997, 0.4801, 0.6001], ["O", 0.8227, 0.7524, 0.4621], ["O", 0.3393, 0.3736, 0.5464], ["Nd", 0.682, 0.8509, 0.8042], ["Al", 0.3855, 0.4775, 0.59], ["Nd", 0.8655, 0.9714, 0.6312], ["O", 0.3059, 0.6577, 0.7388], ["Nd", 0.6547, 0.1547, 0.7153], ["O", 0.8781, 0.0521, 0.5602], ["O", 0.5581, 0.1558, 0.874], ["O", 0.7405, 0.4156, 0.5095], ["O", 0.7219, 0.7977, 0.5461], ["O", 0.8852, 0.8414, 0.7014], ["Nd", 0.9607, 0.4022, 0.5114], ["Nd", 0.8534, 0.4578, 0.696], ["Al", 0.664, 0.2738, 0.5123], ["O", 0.2165, 0.1552, 0.7118], ["O", 0.6438, 0.8916, 0.7214], ["O", 0.8316, 0.5793, 0.5636], ["Nd", 0.2674, 0.5131, 0.8835], ["Nd", 0.1694, 0.5187, 0.7048], ["Nd", 0.531, 0.7885, 0.6036], ["O", 0.4618, 0.4968, 0.4718], ["Nd", 0.7811, 0.9637, 0.4995], ["Al", 0.5628, 0.2854, 0.906], ["O", 0.1627, 0.2955, 0.858], ["Al", 0.1282, 0.4204, 0.6191], ["O", 0.255, 0.5284, 0.6208], ["O", 0.005, 0.6104, 0.8233], ["O", 0.7402, 0.0386, 0.9578], ["Al", 0.238, 0.7991, 0.7228], ["O", 0.8971, 0.8465, 0.8315], ["O", 0.7651, 0.197, 0.4745], ["Nd", 0.6435, 0.5941, 0.5191], ["O", 0.2238, 0.7197, 0.8876], ["O", 0.3592, 0.9078, 0.7161], ["Nd", 0.2298, 0.2353, 0.7834], ["O", 0.3733, 0.868, 0.4424], ["O", 0.9115, 0.2855, 0.9779], ["O", 0.1619, 0.7441, 0.46], ["O", 0.29, 0.8324, 0.5887], ["O", 0.2304, 0.5157, 0.9519], ["O", 0.726, 0.6625, 0.8297], ["O", 0.0859, 0.2233, 0.5368], ["Al", 0.984, 0.1657, 0.5744], ["O", 0.2635, 0.0551, 0.6432], ["O", 0.1201, 0.1246, 0.44], ["O", 0.8984, 0.3066, 0.5824], ["Al", 0.1552, 0.1878, 0.6543], ["Al", 0.3183, 0.9858, 0.5959], ["O", 0.0578, 0.4744, 0.571], ["Nd", 0.4851, 0.1925, 0.6107], ["O", 0.0298, 0.1214, 0.6255], ["Al", 0.9418, 0.5792, 0.9329], ["O", 0.4844, 0.5895, 0.5687], ["O", 0.8877, 0.8737, 0.9827], ["O", 0.4705, 0.139, 0.6878], ["Al", 0.9818, 0.4888, 0.7867], ["O", 0.8151, 0.5083, 0.9594], ["Al", 0.7363, 0.7867, 0.6898], ["O", 0.1181, 0.1352, 0.9831], ["O", 0.9211, 0.36, 0.8258], ["O", 0.2165, 0.2812, 0.6091], ["O", 0.4614, 0.392, 0.8822], ["O", 0.4706, 0.4016, 0.6289], ["O", 0.2553, 0.048, 0.8225], ["O", 0.3876, 0.5212, 0.8093], ["Al", 0.4865, 0.4049, 0.8261], ["O", 0.8657, 0.6734, 0.8979], ["O", 0.7058, 0.3508, 0.9133], ["Nd", 0.2133, 0.1002, 0.8961], ["Al", 0.7686, 0.3495, 0.8036], ["Nd", 0.545, 0.9947, 0.9282], ["Al", 0.5622, 0.1575, 0.8193], ["Al", 0.394, 0.6663, 0.7855], ["O", 0.9979, 0.5681, 0.4614], ["O", 0.6776, 0.9158, 0.8769], ["O", 0.8909, 0.3713, 0.4357], ["O", 0.4589, 0.6472, 0.8856], ["O", 0.3195, 0.1086, 0.5608], ["O", 0.7044, 0.8393, 0.6396], ["Nd", 0.6503, 0.571, 0.8901], ["Al", 0.2354, 0.242, 0.5557], ["O", 0.8349, 0.444, 0.7653], ["O", 0.0994, 0.3396, 0.6698], ["O", 0.4451, 0.264, 0.8023], ["O", 0.0259, 0.6743, 0.9654], ["O", 0.9793, 0.925, 0.4615], ["Nd", 0.8704, 0.9741, 0.8983], ["Al", 0.5012, 0.8135, 0.718], ["O", 0.6309, 0.6264, 0.4397], ["O", 0.2679, 0.3003, 0.469], ["O", 0.724, 0.6268, 0.6947], ["O", 0.1111, 0.8393, 0.754], ["Al", 0.878, 0.6886, 0.844], ["Al", 0.0018, 0.7463, 0.4734], ["Al", 0.0107, 0.7604, 0.7187], ["O", 0.5819, 0.9752, 0.4713], ["O", 0.3768, 0.3717, 0.99], ["Al", 0.8579, 0.3274, 0.93], ["O", 0.763, 0.4288, 0.6287], ["O", 0.1401, 0.7428, 0.6821], ["O", 0.4517, 0.7911, 0.9534], ["Al", 0.7555, 0.2788, 0.6075], ["O", 0.3355, 0.8013, 0.8083], ["O", 0.9424, 0.7927, 0.6059], ["Al", 0.0067, 0.3206, 0.8687], ["Nd", 0.1308, 0.7058, 0.5956], ["Nd", 0.5454, 0.5145, 0.6845], ["O", 0.6549, 0.3569, 0.711], ["O", 0.729, 0.1655, 0.6455], ["Al", 0.3704, 0.7706, 0.9027], ["O", 0.9785, 0.4369, 0.9079], ["O", 0.6566, 0.2386, 0.5664], ["O", 0.0762, 0.964, 0.8846], ["O", 0.3059, 0.0124, 0.9561], ["O", 0.3896, 0.9212, 0.8804], ["Al", 0.3343, 0.0575, 0.6929], ["O", 0.5289, 0.7239, 0.7637], ["O", 0.927, 0.2061, 0.8969], ["Al", 0.3987, 0.3594, 0.4934], ["O", 0.001, 0.5303, 0.6414], ["O", 0.702, 0.1994, 0.7939], ["O", 0.1172, 0.4115, 0.7677], ["O", 0.5186, 0.2612, 0.4943]]}, "structure_after_r2scan": {"lattice_angstrom": [[10.88, 0.0, 0.0], [0.0, 10.88, 0.0], [0.0, 0.0, 32.088]], "sites_fractional": [["Si", 0.0282, 0.0116, 0.4225], ["Si", 0.2256, 0.223, 0.4291], ["Si", 0.9762, 0.4918, 0.4183], ["Si", 0.2607, 0.7832, 0.4249], ["Si", 0.4924, 0.9619, 0.4297], ["Si", 0.784, 0.268, 0.4294], ["Si", 0.5209, 0.5276, 0.423], ["Si", 0.7387, 0.7236, 0.4198], ["Si", 0.129, 0.3733, 0.3848], ["Si", 0.3822, 0.1201, 0.3893], ["Si", 0.1343, 0.8828, 0.3772], ["Si", 0.3702, 0.6308, 0.3843], ["Si", 0.6302, 0.372, 0.3866], ["Si", 0.8785, 0.1237, 0.3843], ["Si", 0.6247, 0.8695, 0.3812], ["Si", 0.8702, 0.621, 0.3748], ["Si", 0.001, 0.2511, 0.3403], ["Si", 0.2599, 0.0096, 0.3386], ["Si", 0.0031, 0.7533, 0.3382], ["Si", 0.2511, 0.4999, 0.3408], ["Si", 0.5002, 0.2482, 0.3428], ["Si", 0.7503, 0.0006, 0.3405], ["Si", 0.4979, 0.7475, 0.3388], ["Si", 0.7432, 0.4925, 0.3374], ["Si", 0.125, 0.125, 0.2967], ["Si", 0.375, 0.375, 0.2967], ["Si", 0.125, 0.625, 0.2967], ["Si", 0.375, 0.875, 0.2967], ["Si", 0.625, 0.125, 0.2967], ["Si", 0.875, 0.375, 0.2967], ["Si", 0.625, 0.625, 0.2967], ["Si", 0.875, 0.875, 0.2967], ["Si", 0.0, 0.0, 0.2543], ["Si", 0.25, 0.25, 0.2543], ["Si", 0.0, 0.5, 0.2543], ["Si", 0.25, 0.75, 0.2543], ["Si", 0.5, 0.0, 0.2543], ["Si", 0.75, 0.25, 0.2543], ["Si", 0.5, 0.5, 0.2543], ["Si", 0.75, 0.75, 0.2543], ["Si", 0.125, 0.375, 0.2119], ["Si", 0.375, 0.125, 0.2119], ["Si", 0.125, 0.875, 0.2119], ["Si", 0.375, 0.625, 0.2119], ["Si", 0.625, 0.375, 0.2119], ["Si", 0.875, 0.125, 0.2119], ["Si", 0.625, 0.875, 0.2119], ["Si", 0.875, 0.625, 0.2119], ["Si", 0.0, 0.25, 0.1695], ["Si", 0.25, 0.0, 0.1695], ["Si", 0.0, 0.75, 0.1695], ["Si", 0.25, 0.5, 0.1695], ["Si", 0.5, 0.25, 0.1695], ["Si", 0.75, 0.0, 0.1695], ["Si", 0.5, 0.75, 0.1695], ["Si", 0.75, 0.5, 0.1695], ["Si", 0.125, 0.125, 0.1271], ["Si", 0.375, 0.375, 0.1271], ["Si", 0.125, 0.625, 0.1271], ["Si", 0.375, 0.875, 0.1271], ["Si", 0.625, 0.125, 0.1271], ["Si", 0.875, 0.375, 0.1271], ["Si", 0.625, 0.625, 0.1271], ["Si", 0.875, 0.875, 0.1271], ["Si", 0.007, 0.9904, 0.0859], ["Si", 0.2477, 0.2544, 0.0857], ["Si", 0.9975, 0.5016, 0.0839], ["Si", 0.2509, 0.7506, 0.0822], ["Si", 0.4995, 0.9993, 0.0831], ["Si", 0.7505, 0.2491, 0.0836], ["Si", 0.5009, 0.4991, 0.083], ["Si", 0.7426, 0.7562, 0.0862], ["Si", 0.1233, 0.3755, 0.0416], ["Si", 0.3714, 0.1295, 0.0435], ["Si", 0.1291, 0.8763, 0.0373], ["Si", 0.3725, 0.6219, 0.0391], ["Si", 0.6282, 0.3749, 0.0384], ["Si", 0.8767, 0.1102, 0.0467], ["Si", 0.6209, 0.8714, 0.0385], ["Si", 0.8667, 0.6344, 0.0454], ["Si", 0.0101, 0.2237, 0.0066], ["Si", 0.2294, 0.0379, 0.9977], ["Si", 0.9767, 0.7636, 0.0004], ["Si", 0.2673, 0.4747, 0.9972], ["Si", 0.4763, 0.2672, 0.9996], ["Si", 0.7782, 0.9738, 0.0003], ["Si", 0.5089, 0.7294, 0.9947], ["Si", 0.7264, 0.5364, 0.0008], ["O", 0.9749, 0.6262, 0.7303], ["O", 0.5006, 0.0048, 0.8029], ["O", 0.9784, 0.7529, 0.5268], ["Al", 0.3664, 0.9417, 0.8244], ["Al", 0.8555, 0.7476, 0.5615], ["O", 0.6167, 0.627, 0.9789], ["O", 0.4603, 0.0089, 0.595], ["O", 0.483, 0.7381, 0.6687], ["O", 0.6376, 0.4185, 0.8282], ["O", 0.5106, 0.2104, 0.9533], ["Nd", 0.1039, 0.8198, 0.8294], ["Al", 0.8889, 0.4991, 0.6034], ["O", 0.8144, 0.7596, 0.4622], ["O", 0.3231, 0.403, 0.5405], ["Nd", 0.6668, 0.8543, 0.8031], ["Al", 0.3723, 0.5027, 0.5834], ["Nd", 0.8619, 0.994, 0.6269], ["O", 0.2915, 0.6605, 0.7358], ["Nd", 0.6412, 0.1857, 0.712], ["O", 0.8653, 0.0706, 0.5552], ["O", 0.5434, 0.1556, 0.8729], ["O", 0.725, 0.4304, 0.5098], ["O", 0.7108, 0.8091, 0.5448], ["O", 0.8826, 0.8716, 0.6952], ["Nd", 0.9388, 0.4497, 0.5149], ["Nd", 0.8272, 0.4982, 0.7002], ["Al", 0.6653, 0.2833, 0.5166], ["O", 0.2392, 0.1457, 0.7262], ["O", 0.6359, 0.9038, 0.723], ["O", 0.8125, 0.5906, 0.5646], ["Nd", 0.2648, 0.511, 0.884], ["Nd", 0.1473, 0.5234, 0.7084], ["Nd", 0.5204, 0.8188, 0.6025], ["O", 0.4679, 0.4882, 0.4692], ["Nd", 0.7772, 0.9689, 0.4969], ["Al", 0.5501, 0.2842, 0.9052], ["O", 0.1531, 0.287, 0.8636], ["Al", 0.1236, 0.4427, 0.6171], ["O", 0.2488, 0.5511, 0.6164], ["O", 0.9854, 0.6055, 0.8226], ["O", 0.7273, 0.0279, 0.9562], ["Al", 0.2303, 0.8075, 0.7212], ["O", 0.8822, 0.8432, 0.8294], ["O", 0.7509, 0.2055, 0.4755], ["Nd", 0.6322, 0.6133, 0.5182], ["O", 0.2143, 0.7152, 0.8847], ["O", 0.3528, 0.9128, 0.7112], ["Nd", 0.2267, 0.2318, 0.7863], ["O", 0.3766, 0.8686, 0.4419], ["O", 0.9078, 0.2831, 0.9774], ["O", 0.1627, 0.7532, 0.4609], ["O", 0.2692, 0.855, 0.5882], ["O", 0.223, 0.5129, 0.9516], ["O", 0.7038, 0.6645, 0.8289], ["O", 0.0507, 0.2614, 0.5256], ["Al", 0.9676, 0.1914, 0.567], ["O", 0.26, 0.0871, 0.6402], ["O", 0.1226, 0.118, 0.4406], ["O", 0.8921, 0.3321, 0.5848], ["Al", 0.1526, 0.21, 0.6368], ["Al", 0.2985, 0.0089, 0.5902], ["O", 0.0401, 0.5178, 0.5742], ["Nd", 0.4655, 0.2158, 0.5898], ["O", 0.0256, 0.1339, 0.6153], ["Al", 0.9297, 0.5767, 0.9312], ["O", 0.4788, 0.6181, 0.5676], ["O", 0.8829, 0.8739, 0.9819], ["O", 0.472, 0.1446, 0.6805], ["Al", 0.9715, 0.469, 0.7926], ["O", 0.8079, 0.5013, 0.9594], ["Al", 0.7298, 0.8218, 0.6865], ["O", 0.1152, 0.134, 0.9821], ["O", 0.9121, 0.3465, 0.8279], ["O", 0.1815, 0.307, 0.5929], ["O", 0.4519, 0.3922, 0.8807], ["O", 0.4588, 0.41, 0.6172], ["O", 0.2409, 0.0439, 0.8242], ["O", 0.3798, 0.5245, 0.8086], ["Al", 0.4783, 0.4066, 0.8245], ["O", 0.8446, 0.6635, 0.8962], ["O", 0.6916, 0.353, 0.9128], ["Nd", 0.2013, 0.0875, 0.8948], ["Al", 0.7589, 0.3401, 0.8042], ["Nd", 0.5332, 0.9961, 0.9251], ["Al", 0.5482, 0.153, 0.8179], ["Al", 0.3812, 0.6673, 0.7825], ["O", 0.9979, 0.5791, 0.4599], ["O", 0.665, 0.9242, 0.8736], ["O", 0.8892, 0.378, 0.4396], ["O", 0.4468, 0.6407, 0.8887], ["O", 0.2825, 0.1293, 0.5538], ["O", 0.6875, 0.8852, 0.6384], ["Nd", 0.6384, 0.5648, 0.8888], ["Al", 0.2091, 0.2671, 0.539], ["O", 0.8335, 0.4277, 0.7654], ["O", 0.1433, 0.3468, 0.6662], ["O", 0.4365, 0.2649, 0.8014], ["O", 0.0145, 0.6759, 0.962], ["O", 0.9733, 0.928, 0.4607], ["Nd", 0.8553, 0.979, 0.8967], ["Al", 0.4948, 0.8214, 0.716], ["O", 0.6275, 0.6301, 0.4394], ["O", 0.2694, 0.2827, 0.4746], ["O", 0.7156, 0.6622, 0.6886], ["O", 0.1021, 0.8458, 0.7527], ["Al", 0.8572, 0.6869, 0.8425], ["Al", 0.0014, 0.756, 0.4733], ["Al", 0.0004, 0.7807, 0.7149], ["O", 0.5828, 0.984, 0.4687], ["O", 0.3761, 0.3728, 0.9882], ["Al", 0.8424, 0.3305, 0.9316], ["O", 0.7469, 0.4508, 0.6312], ["O", 0.1306, 0.7584, 0.6789], ["O", 0.449, 0.7953, 0.9529], ["Al", 0.755, 0.2963, 0.6131], ["O", 0.3153, 0.799, 0.8061], ["O", 0.9257, 0.8032, 0.6061], ["Al", 0.9962, 0.3104, 0.8722], ["Nd", 0.1207, 0.7264, 0.6023], ["Nd", 0.5492, 0.5315, 0.6659], ["O", 0.63, 0.391, 0.7084], ["O", 0.7613, 0.1868, 0.6526], ["Al", 0.3591, 0.7676, 0.9028], ["O", 0.9654, 0.4326, 0.9077], ["O", 0.6665, 0.2461, 0.571], ["O", 0.0589, 0.9551, 0.883], ["O", 0.3022, 0.0138, 0.9544], ["O", 0.3782, 0.9162, 0.8795], ["Al", 0.3345, 0.0722, 0.6915], ["O", 0.5146, 0.7345, 0.7626], ["O", 0.9055, 0.1998, 0.8983], ["Al", 0.4009, 0.3624, 0.4937], ["O", 0.9907, 0.518, 0.6478], ["O", 0.6876, 0.1953, 0.7912], ["O", 0.1067, 0.4141, 0.7687], ["O", 0.5087, 0.261, 0.512]]}, "definitions": "The barrier for holes is the channel's valence edge less the insulator's, and that for electrons is the insulator's conduction edge less the channel's. By our own rule, the glass's valence edge passes over one filled level for every 20 anions, which in oxides usually puts it 0.2 to 0.7 eV under the highest, and with nitrogen can put it further. Its conduction edge passes over up to as many empty levels that are spread over fewer than ten atoms.", "run_times": ["r²SCAN and HSE06 on the channel's crystal in our DFT code (8 atoms): 26 s on 16 vCPUs (Intel Xeon).", "melt, quench and vibrations of the glass with PET-MAD, 6 runs (110 atoms): 1,708 to 1,842 s each on 4 vCPUs (Intel Xeon).", "r²SCAN relaxation of the glass in our DFT code, 6 runs (110 atoms): 166 to 825 s each on 16 vCPUs (AMD EPYC, Intel Xeon).", "levels of the glass in our DFT code, once with HSE06 and twice with dielectric-dependent PBE0, 6 runs (110 atoms): 182 to 276 s each on 16 vCPUs (AMD EPYC).", "melt and quench of the insulator on the channel with PET-MAD, 10 runs (224 atoms): 837 to 1,751 s each on 16 vCPUs (AMD EPYC).", "r²SCAN relaxation of the stack in our DFT code, 10 runs (224 atoms): 132 to 279 s each on 16 vCPUs (AMD EPYC, Intel Xeon)."]}